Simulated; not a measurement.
{"material": "amorphous BN on Si₃Ge", "family": "amorphous insulators on silicon, germanium and other cubic channels", "design": {"channel": "Si3Ge", "host": "B", "guest": null, "share": 0.3, "nitrogen": 1}, "method": "Our DFT code. PAW at 500 eV. The learned potential PET-MAD quenches ten periodic stacks of the insulator and the channel, which r²SCAN relaxes for up to about eight steps. They line up the two sides' potentials in r²SCAN. The insulator's edges are medians over six cells of the glass alone, which PET-MAD quenches and r²SCAN relaxes, from PBE0 with 1/ε∞ of exact exchange in a snapshot of their vibrations. The channel's are HSE06's, with spin–orbit shifts. VASP gives ε∞, the channel's lattice and those shifts.", "check_against_measurements": {"summary": "This method failed its check, against internal photoemission from one group on 12 channels and photoemission from seven groups on silicon. Between channels, a change in the insulator's conduction edge over the channel's valence edge was 0.68 eV off (root mean square), where 0.5 was allowed and predicting no change gives 0.70. A change of insulator was 0.69 eV off for electrons, against 0.64, and 0.87 for holes, against 0.92. Without silica, both were about twice as far off as predicting no change. Against internal photoemission, the conduction edges of insulators other than silica lay 0.5 eV too low on silicon, on average, and 0.5 eV too high on germanium. Barriers for holes were 0.7 eV too high on average, and Al₂O₃'s and HfO₂'s on silicon 0.9 to 2.3 eV too high. Nine of the alloy channels weren't compared, SiGe among them. The channel's gap, which the barrier for electrons subtracts, is unchecked, as are the density, the permittivity and the bonds.", "properties": {}}, "no_result": "Only 3 of the 6 cells of the glass could be calculated.", "run_times": ["r²SCAN and HSE06 on the channel's crystal in our DFT code (8 atoms): 120 s on 16 vCPUs (Intel Xeon).", "melt, quench and vibrations of the glass with PET-MAD, 6 runs (156 atoms): 3,615 to 4,183 s each on 4 vCPUs (AMD EPYC).", "r²SCAN relaxation of the glass in our DFT code, with no result, 3 runs: 362 to 430 s each on 16 vCPUs (AMD EPYC).", "r²SCAN relaxation of the glass in our DFT code, 3 runs (156 atoms): 138 to 328 s each on 16 vCPUs (AMD EPYC).", "levels of the glass in our DFT code, once with HSE06 and twice with dielectric-dependent PBE0, 3 runs (156 atoms): 203 to 245 s each on 16 vCPUs (AMD EPYC).", "melt and quench of the insulator on the channel with PET-MAD, 10 runs (283 atoms): 630 to 2,569 s each on 16 vCPUs (AMD EPYC, Intel Xeon)."]}